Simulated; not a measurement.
{"film": "amorphous InGaZnO₄ of low density (5.53 g/cm³)", "defect": "one H in an oxygen vacancy", "method": "Plane-wave PAW DFT in VASP 6.6.1, with the potentials In_d, Ga_d_GW, Zn, O and H, at 450 eV, in a periodic amorphous cell of about 72 metal atoms, made self-consistent at the one k-point (¼, ¼, ¼). Each run begins with a rough one in PBEsol, which in a charged cell gives a BRMIX warning, as it starts from neutral atoms. Every run is a single point at a structure that r²SCAN relaxed in our DFT code, in a cell that a learned potential had quenched. A defect's structure is a minimum from a search about one site. It needn't be the lowest there, nor its charge the stable one. The cell has one defect for about 100 O, and a uniform background cancels any charge. Its O are matched to the perfect film's by the least movement, which also names any vacant site, and a distance from the defect is from the nearest of that site and its H. r²SCAN and LAK are meta-GGAs, and HSE06 is a screened hybrid. A shift is a core electron's binding energy, as XPS sees it, less its element's mean in the perfect cell. An initial-state shift has no hole, and is that of the depth of r²SCAN's 1s level, for the metals too. A shift with the hole comes from the cost in total energy of taking an electron from one atom's O 1s, In 3d, Ga 2p or Zn 2p shell and out of the cell, while the valence electrons relax, without spin, and the atoms and the other core electrons are held. That cost less the 1s level's depth is set against its mean over eight O, or two atoms of that metal, drawn at random from the perfect cell, and the difference is added to the initial-state shift. A defect's cell is aligned with the perfect one on the levels of the half of the atoms that lie furthest from the defect. The atoms described are any hydroxyl's O, the nearest metal to any H on metal and, where electrons are trapped, the nearby metal or pair of metals whose spheres gain most s electrons in r²SCAN. Beside an H, those must also match the metals that hold the electrons in our DFT code. If that leaves no O or no metal, the most changed one is added, which is that within 4 Å whose 1s level the defect moves most, up or down. In, Ga and Zn count as bonded to O within 2.65, 2.35 and 2.5 Å, and to H within 2.45, 2.2 and 2.25, and H to O within 1.3.", "film's_making": "The film is modelled by 8 cubic, periodic and stoichiometric cells of 168 atoms, with no surface and no hydrogen of their own. A learned potential cooled each from a melt, at 10 K/ps from 1,900 to 700 K, in a swollen box that it then released, which left it less dense, with wider voids. r²SCAN relaxed the cells to zero pressure, though a cube keeps a shear stress of about 1 GPa, and aged them: it put a vacancy (neutral, and +2) or a proton at each O, or a hydride beside each metal atom, relaxed, undid that and relaxed again, and kept any form that was over 0.04 eV lower with no O–O or metal–metal bond. A wider search can still find lower ones. A sputtered or ALD film isn't made so, and its structure may differ.", "known_errors": "An initial-state shift can have the wrong sign beside a defect: in our first 450 or so defects, r²SCAN's hole added 0.4 to 1.0 eV at a hydroxyl, and took 0.3 to 1.0 eV from a metal with trapped electrons, 0.2 ± 0.1 from a hydride's metal and 0.1 ± 0.2 from an O beside a vacancy. Beside a charged defect that was alone, with no free carriers, the shifts would be roughly 0.2 eV higher for each positive charge and lower for each negative one, which can be 100% of them, and that isn't added. The few drawn atoms leave the zero of the shifts with a hole unsure by about 0.04 eV, or 8% of a shift of 0.5 eV. In five defects' cells, a cutoff of 600 eV or four k-points moved r²SCAN's shifts by at most 0.01 eV, or 2% of their mean size. Between gases, such shifts were within about 5% of those of PySCF with all electrons, though each metal had only two or three gases. No larger cell was tried, and no second code has repeated a film.", "lab_check": "Against hydroxyls' measured O 1s shifts in eight crystalline hydroxides and oxyhydroxides, r²SCAN's were 14% (0.16 eV) off on average, mostly too small, which passes our bar of 25%. LAK's and HSE06's were 12% off. In amorphous InGaZnO₄, ZnGa₂O₄ and ZnAl₂O₄, seven separations of O 1s from a metal's line, less the same in that metal's own oxide, were 92% (0.23 eV) off in r²SCAN, which misses that bar, though the sources themselves scatter by 0.1 to 0.3 eV. The shifts of metal–metal bonds in GaSe and InSe had the right sign and were 33% too small, but are too few for a test. No shift at a vacancy or a hydride was checked.", "series": "XPS shifts: single H atoms in oxygen vacancies in amorphous InGaZnO₄ of low density (5.53 g/cm³)", "cell": {"name": "cell 3, site 116", "atoms_with_no_defect": "In24 Ga24 Zn24 O96", "side_Å": 13.13, "film's_density_g/cm³": 5.53}, "charge": "−1", "hydrogen_is": "H on metal", "metals_about_the_vacant_site_in_the_perfect_film": "GaZn2", "atoms_within_4_Å_of_the_defect_or_described_below,_by_their_numbers_in_this_cell,_xyz_in_Å": "the vacant site: -0.58 -0.26 -0.95; H 167: 0.00 0.00 0.00; Zn 60: -0.83 1.38 -0.33; Ga 45: 0.20 -0.16 1.68; Zn 54: 0.09 -2.49 -1.78; O 104: 1.48 -1.24 -1.99; O 163: 0.57 -1.92 1.56; O 80: 1.53 0.97 2.17; O 134: 0.23 2.76 -1.03; O 158: -1.27 0.10 2.74; O 100: -1.03 -3.41 -0.65; O 119: 3.09 -0.65 0.61; Zn 53: -1.05 -2.84 1.14; Ga 35: 2.98 1.29 1.01; Ga 47: 3.00 -1.50 -1.00; O 114: -0.87 -2.55 -3.71; O 78: 1.09 1.33 -3.79; In 1: -2.91 2.24 0.91; In 9: 1.63 -0.61 -4.01; O 161: 3.23 1.91 -0.73; O 136: -3.03 -2.30 1.19; Zn 66: -3.09 -0.54 2.32", "about_this_form": ["A wider search in r²SCAN has since found a lower form at this site and charge.", "Its H is bonded as at charge +1, and metals nearby trap the two further electrons. Except in Ga-rich films with no In, such forms nearly always lie over their site's form at +1 in HSE06, even with the Fermi level at the conduction edge."], "atoms": [{"line": "O 1s of atom 78", "is": "the most changed O within 4 Å", "neighbours_(and_how_many_O_each_metal_has)": "Zn at 1.87 Å (4 O), Zn at 1.99 Å (5 O), In at 2.02 Å (5 O)", "from_the_defect_Å": 3.66, "in_the_perfect_film": "Zn at 1.93 Å (3 O), Zn at 1.99 Å (4 O), Zn at 2.09 Å (5 O), In at 2.10 Å (5 O)", "moved_from_there_Å": 0.23, "initial-state_shift_in_r²SCAN_eV": -0.91, "of_which_the_change_from_the_perfect_film_eV": -1.03, "shift_with_the_hole_eV": {"r²SCAN": -1.02, "LAK": -1.05, "HSE06": -1.07}}, {"line": "Zn 2p of atom 60", "is": "a metal with a share of the trapped electrons", "neighbours": "O at 1.88 Å; H at 1.64 Å; nearest metal In at 2.58 Å", "from_the_defect_Å": 1.64, "in_the_perfect_film": "O at 1.87, 1.88 and 1.93 Å; nearest metal Ga at 3.03 Å", "moved_from_there_Å": 2.01, "s_electrons_gained_in_r²SCAN": 0.11, "initial-state_shift_in_r²SCAN_eV": 1.43, "of_which_the_change_from_the_perfect_film_eV": 1.36, "shift_with_the_hole_eV": {"r²SCAN": 0.58, "LAK": 0.48, "HSE06": 0.58}}, {"line": "In 3d of atom 1", "is": "a metal with a share of the trapped electrons", "neighbours": "O at 2.12, 2.13 and 2.13 Å; nearest metal Zn at 2.58 Å", "from_the_defect_Å": 3.79, "in_the_perfect_film": "O at 2.05, 2.06, 2.10, 2.11 and 2.38 Å; nearest metal Zn at 3.16 Å", "moved_from_there_Å": 0.51, "s_electrons_gained_in_r²SCAN": 0.16, "initial-state_shift_in_r²SCAN_eV": -0.08, "of_which_the_change_from_the_perfect_film_eV": 0.06, "shift_with_the_hole_eV": {"r²SCAN": -0.51, "LAK": -0.55, "HSE06": -0.56}}], "other_atoms_within_4_Å": {"columns": "the atom (and its neighbours), its distance from the defect in Å, its initial-state shift in r²SCAN, and the change in that from the perfect film, in eV", "rows": ["Ga 45 (3 O and 1 H, was 4 O) 1.70 -0.11 0.56", "Zn 54 (4 O) 2.47 0.10 0.48", "O 104 (InGaZn) 2.51 0.13 0.25", "O 163 (GaZn2) 2.54 -0.47 0.13", "O 80 (Ga2Zn) 2.83 -0.23 0.03", "O 134 (InGaZn) 2.96 -0.32 0.15", "O 158 (InGaZn) 3.02 -0.27 -0.02", "O 100 (GaZn2) 3.20 -0.38 0.08", "O 119 (Ga3) 3.22 -0.29 -0.14", "Zn 53 (4 O) 3.24 -0.26 0.15", "Ga 35 (5 O) 3.40 -0.19 0.03", "Ga 47 (4 O) 3.50 0.01 0.07", "O 114 (GaZn3) 3.59 0.38 -0.12", "In 9 (5 O) 3.79 -0.15 -0.06", "O 161 (InGa2) 3.82 0.10 -0.01", "O 136 (InZn3) 3.85 0.00 0.01", "Zn 66 (4 O) 3.90 0.16 0.30"]}, "initial-state_shifts_in_r²SCAN_of_the_cell's_95_O": {"mean_change_from_the_perfect_film_of_the_11_within_4_Å_eV": -0.06, "greatest_eV": {"here": 0.74, "at_the_same_sites_in_the_perfect_film": 0.8}, "number_over_+0.8_eV": {"here": 0, "at_the_same_sites_in_the_perfect_film": 1}}, "rough_addition_to_the_shifts_beside_the_defect_if_it_were_alone,_with_no_background_or_free_carriers,_as_a_point_charge_in_the_film's_calculated_static_permittivity_eV": -0.23, "mean_seconds_for_one_hole_on_16_vCPUs,_with_the_last_two_starting_from_r²SCAN's_orbitals": {"the start in PBEsol": 303, "r²SCAN": 499, "LAK": 553, "HSE06": 2988}, "run_times": ["r²SCAN ground state, with core levels and field gradients, in VASP, 2 runs (168 atoms): 896 to 983 s each on 16 vCPUs (AMD EPYC, Intel Xeon).", "single points with a core hole in r²SCAN, then LAK, then HSE06, in VASP, 3 runs (168 atoms): 3,324 to 5,238 s each on 16 vCPUs (AMD EPYC).", "LAK ground state, with core levels and field gradients, in VASP (168 atoms): 651 s on 16 vCPUs (Intel Xeon).", "HSE06 ground state, with core levels and field gradients, in VASP (168 atoms): 4,133 s on 16 vCPUs (Intel Xeon)."]}